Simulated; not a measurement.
{"formula": "Sc6Bi2As", "space_group": "P-62m", "property": "magnetic ground state among collinear orders", "method": {"name": "r²SCAN", "program": "dft", "known_error": "On metals with no moment on V to Ni or in an f shell in our tests, it told rightly whether a magnet has a net moment or is an antiferromagnet in 4 of 7, gave moments to 7 of 18 that have no magnetic order, and made weak magnets' moments several times too large. Its competing phases and elements may have used any of our builds. Put on one zero, their energies agreed within 0.13 meV per atom in nine of ten, but about one magnetic run in fifty ended in another state."}, "notes": ["The moments are spins alone, and a site's is that within a sphere whose radius is about 0.4 of its atom's shortest bond.", "A label such as Sc2 counts that element's sites, in the structure's order.", "The values with spin–orbit coupling rest on a further run, with no atom moved and the spins started along c. All the others leave it out."], "caution": "Some of these results are doubtful; see the notes after them.", "values": {"magnetic_order": "antiferromagnetic", "kind_of_order_is_decided_in_this_method": true, "net_moment_μB_per_formula_unit": 0.0, "site_moments_μB": {"Sc2": [0.33, -0.33, 0.29, -0.29]}, "with_spin_orbit": {"sizes_of_spin_moments_μB": {"Sc": {"from": 0.0, "to": 0.33}}}, "without_it_on_the_same_k_points": {"sizes_of_spin_moments_μB": {"Sc": {"from": 0.0, "to": 0.33}}}, "list_of_orders": [{"order": "the ground state's order (spins opposed in all of the Sc2–Sc2 pairs at 3.97 Å and 2/3 at 4.14 Å)", "energy_meV_per_magnetic_atom": -17.0}, {"order": "spins opposed in all of the Sc2–Sc2 pairs at 3.97 Å and none at 4.14 Å", "energy_meV_per_magnetic_atom": -8.5}, {"order": "parallel spins (0.1 μB on Sc)", "energy_meV_per_magnetic_atom": -2.9}, {"order": "no moments", "energy_meV_per_magnetic_atom": 0}]}, "structure": {"cell": {"a": 7.714, "c": 4}, "sites": [["Sc", "3f", 0.2425, 0, 0], ["Sc", "3g", 0.6107, 0, 0.5], ["Bi", "2c", "1/3", "2/3", 0], ["As", "1b", 0, 0, 0.5]], "relaxed_in": "r²SCAN", "starting_structure": "a calculated one from the Alexandria database"}, "ground_state": {"method": "r²SCAN", "program": "dft", "energy_above_hull_meV_per_atom": 20}, "notes_on_the_results": {"notes": ["By their coarse meshes of k-points, the list's energies can be several meV off.", "Spins are opposed in all of the Sc2–Sc2 pairs at 4.00 Å and in 2/3 at 4.13 Å. DFT often gives a metal weak moments that the real one lacks, so this one's may not be real.", "This is the lowest state found from eight collinear starts. The list's distances and energies, per magnetic atom, are from rougher runs with fewer k-points, on the structure relaxed from parallel spins. With the two compared states relaxed and with the full k-points, this state lies 17.9 meV per magnetic atom below the state without moments. The atoms that count as magnetic here are half of the Sc."]}}